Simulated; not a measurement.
{"formula": "BaMg2F7", "space_group": "Cmmm", "property": "effective masses", "method": {"name": "r²SCAN without spin–orbit coupling or phonons, as the bare bands' conductivity masses, averaged over each edge's carriers at 300 K", "program": "The DFT code and BoltzTraP2 26.3.1"}, "notes": ["A carrier's mass is the harmonic mean over directions.", "The distance to the next band is the least at one k-point, among the states within 0.1 eV of the edge.", "The masses are averaged over magnetic domains.", "The moments are held in their order, which a real crystal may have lost at 300 K. Another order, even of nearly the same energy, can halve or double a heavy mass.", "Values are capped at 50 mₑ. A heavier mass is only rough, and the interpolation's noise can make it far too light.", "The remaining notes are on the crystal's structure and ground state.", "Where the moments lie on non-metals, the gap in r²SCAN can be far narrower than a hybrid functional's.", "r²SCAN can choose the wrong magnetic order, or give one to a crystal that really has none."], "caution": "Some of these results are doubtful; see the notes after them.", "structure": {"cell": {"a": 6.335, "b": 10.525, "c": 3.897}, "sites": [["Ba", "2a", 0, 0, 0], ["Mg", "4j", 0, 0.2946, 0.5], ["F", "2c", 0.5, 0, 0.5], ["F", "4i", 0, 0.2791, 0], ["F", "8q", 0.2023, 0.1337, 0.5]], "relaxed_in": "r²SCAN", "starting_structure": "a calculated one from the Alexandria database"}, "values": {"electron_mass_mₑ": "over 50", "electron_masses_by_direction_mₑ": {"along a": 43, "along b": "over 50", "along c": "over 50"}, "electron_density_of_states_mass_mₑ": 29, "effective_density_of_conduction_states_at_300_K_per_cm3": 4e+21, "distance_to_the_next_conduction_band_of_its_spin_eV": "over 5", "hole_mass_mₑ": 6.5, "hole_masses_by_direction_mₑ": {"along c": 4.9, "along a": 5.6, "along b": 13}, "hole_density_of_states_mass_mₑ": 6.6, "effective_density_of_valence_states_at_300_K_per_cm3": 4.2e+20, "distance_to_the_next_valence_band_of_its_spin_eV": 0.0}, "ground_state": {"method": "r²SCAN", "program": "dft", "energy_above_hull_meV_per_atom": 97, "magnetic_order": "antiferromagnetic"}, "notes_on_the_results": {"notes": ["Electrons: 43.0 mₑ along a, 180 along b and 210 along c, with a harmonic mean of 90. Their density-of-states mass, with all bands and valleys, is 29.4 mₑ. At the edge's own wavevector, the next band of its spin lies 7.92 eV higher. Among the states within 0.1 eV of the edge, that vertical distance falls to about 7.20 eV.", "The gap of these bands, 0.53 eV, is well under HSE06's, 1.84, so their edges may be other states than the real ones, or have other shapes.", "The magnetic cell is twice as large as the crystal's primitive cell. That folds the bands, so the next band can be the same one, brought from another wavevector.", "A check of the slopes at some points suggests that the interpolation makes the holes about 8% too heavy."], "on_the_method": {"known_error": "We have no test on magnets or on bands as narrow as its electrons' and holes', whose masses depend strongly on the functional, and whose real carriers often hop as small polarons."}}, "run_times": {"this_property": ["r²SCAN single point with band energies, 6 runs (20 atoms, 150 k-points, spin-polarised): from 14 s (bands at 1 k-point) to 68 s (bands at 320 k-points) on 16 vCPUs (AMD EPYC), summing to 4.1 min.", "BoltzTraP2, band interpolation and Boltzmann transport (20 atoms, 20 bands, 440 irreducible k-points): 11 s on 4 vCPUs (AMD EPYC).", "Together these used 67 vCPU-minutes."]}}